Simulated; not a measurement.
{"formula": "Cd2ZnTe2Se", "space_group": "Cmc2_1", "property": "band gap", "method": {"name": "HSE06, without phonons or spin–orbit coupling, but for the values that name the coupling", "program": "dft", "known_error": "In our tests on 150 semiconductors to which it gave 1 to 4 eV, HSE06 missed the measured gap by 0.3 eV on average, and was up to about 1 eV too narrow in ionic ones."}, "notes": ["The change that spin–orbit coupling makes to the gap is from HSE06 made self-consistent with it.", "In our tests on 16 gaps under 4 eV, HSE06 with the coupling was 0.2 eV narrower than measured on average, and it can be 1 eV narrower in an ionic crystal."], "values": {"band_gap_eV": 1.75, "gap_type": "direct", "valence_top_at": "Γ", "conduction_bottom_at": "Γ", "least_direct_gap_eV": 1.75, "band_gap_with_spin_orbit_eV": 1.52, "least_direct_gap_with_spin_orbit_eV": 1.52}, "structure": {"cell": {"a": 13.283, "b": 7.594, "c": 7.158}, "sites": [["Cd", "8b", 0.1564, 0.1779, 0], ["Zn", "4a", 0, 0.3558, 0.4768], ["Te", "8b", 0.1562, 0.1794, 0.6063], ["Se", "4a", 0, 0.3562, 0.1321]], "relaxed_in": "r²SCAN+rVV10", "starting_structure": "a calculated one from the Alexandria database"}, "ground_state": {"method": "r²SCAN+rVV10", "program": "dft", "energy_above_hull_meV_per_atom": 30, "band_gap_eV": 1.32, "band_gap_with_spin_orbit_eV": 1.12, "magnetic_order": "none"}, "run_times": {"this_property": ["HSE06 single point, 2 runs (12 atoms): 10 s (3×3×3 k-mesh) and 49 s (48 k-points) on 16 vCPUs.", "HSE06+SOC single point (12 atoms, 3×3×3 k-mesh): 81 s on 32 vCPUs (AMD EPYC).", "Together these used 59 vCPU-minutes."]}}